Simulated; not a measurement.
{"formula": "CrMn2Co3", "space_group": "Cmmm", "property": "plasma frequency and Fermi velocity", "method": {"name": "r²SCAN", "program": "The DFT code and BoltzTraP2 26.3.1", "known_error": "In our tests on 28 metals, its plasma frequencies missed the measured ones by 13% in the median and were mostly too high, most of all in the magnets Fe and FeSn, at 1.7 and 2.6 times the measured."}, "notes": ["BoltzTraP2 interpolated the bands from 1672 irreducible k-points. The sums over the Fermi surface are at 300 K, without spin–orbit coupling. The plasma frequency is Drude's, unscreened. All electrons are taken to have one mean free path λ, which isn't calculated. Correlations that make electrons heavier are left out.", "These are the figures of the magnetic order that is given, and can change much with that order.", "The remaining notes are on the crystal's structure and ground state.", "r²SCAN puts the magnetic metals Cr, Fe and Co too low in energy beside many of their compounds, so one that has been made can seem unstable, most of all where that element is among its competing phases.", "r²SCAN can give a metal moments that are too large, or that the real one lacks, and can choose the wrong order.", "r²SCAN's large moments on Mn made several metals' volumes over 5% too large in our tests."], "values": {"plasma_frequency_eV": 2.5, "rms_fermi_velocity_1e5_m_per_s": 2.27, "resistivity_times_mean_free_path_1e-16_ohm_m2": 20.7, "lowest_plasma_frequency_eV": 2.24, "highest_plasma_frequency_eV": 2.74, "resistivity_times_mean_free_path_along_best_axis_1e-16_ohm_m2": 17.5, "resistivity_times_mean_free_path_along_worst_axis_1e-16_ohm_m2": 25.8, "spin_polarisation_of_current_percent": 43}, "structure": {"cell": {"a": 4.013, "b": 12.032, "c": 5.72}, "sites": [["Cr", "4i", 0, 0.3324, 0], ["Mn", "2a", 0, 0, 0], ["Mn", "2d", 0, 0, 0.5], ["Mn", "4j", 0, 0.3333, 0.5], ["Co", "4l", 0, 0.5, 0.2431], ["Co", "8n", 0, 0.1681, 0.2423]], "relaxed_in": "r²SCAN", "starting_structure": "a calculated one from the Alexandria database"}, "ground_state": {"method": "r²SCAN", "program": "dft", "energy_above_hull_meV_per_atom": 107, "magnetic_order": "ferromagnetic"}, "notes_on_the_results": {"notes": ["The plasma frequency is 2.74 eV along c, 2.50 along a and 2.24 along b, with a root mean square of 2.50.", "The resistivity times λ is 17.5 × 10⁻¹⁶ Ω m² along c, 20.4 along a and 25.8 along b, with a harmonic mean of 20.7.", "The mean plasma frequency is 2.12 eV for the majority spin and 1.33 eV for the minority spin, which add in squares. In these sums the two spins have 0.49 and 0.04 states per eV and atom, with root-mean-square velocities of 2.00 and 4.30 × 10⁵ m/s. With one relaxation time, the current's spin polarisation is 43%, in favour of the majority spin."]}, "run_times": {"this_property": ["r²SCAN single point with band energies, 12 runs (12 atoms, 576 k-points, spin-polarised): from 48 s to 1.9 min (both of those: bands at 320 k-points) on 16 vCPUs (Intel Xeon), summing to 14 min.", "BoltzTraP2, band interpolation and Boltzmann transport, 4 runs (12 atoms, 18 bands): from 6 s (102 irreducible k-points) to 22 s (1,672 irreducible k-points) on 4 vCPUs (AMD EPYC), summing to 44 s.", "Together these used 3.9 vCPU-hours."]}}